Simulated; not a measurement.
{"formula": "LaNi12B6", "space_group": "Cmc2_1", "property": "sound speeds, the Debye temperature, and rough estimates of the thermal conductivity", "method": {"name": "Christoffel's equation for sound, starting from the crystal as relaxed in optB86b-vdW", "program": "VASP 6.6.1", "in_general": "The elastic constants, from strained cells in the ground state's own method, give the speeds and the Debye temperature. Cahill's model gives the conductivity of a glass, and Slack's formula a rough one for the crystal, with no scattering calculated and the anharmonicity guessed from Poisson's ratio. In our test on 51 measured crystals, with r²SCAN's elastic constants, Slack's was typically off by a factor of 2.6, either way. The ground state's own program gives the stresses. Our own scripts fit the elastic constants to them, and apply the published formulas."}, "structure": {"cell": {"a": 9.569, "b": 7.377, "c": 11.036}, "sites": [["La", "4a", 0, 0.1677, -0.0002], ["Ni", "4a", 0, 0.2218, 0.4002], ["Ni", "4a", 0, 0.4313, 0.5837], ["Ni", "8b", 0.1331, 0.0125, 0.2443], ["Ni", "8b", 0.1326, 0.328, 0.7646], ["Ni", "8b", 0.1321, 0.3415, 0.2249], ["Ni", "8b", 0.1819, 0.1885, 0.5627], ["Ni", "8b", 0.1906, 0.4657, 0.4327], ["B", "4a", 0, 0.1646, 0.6667], ["B", "4a", 0, 0.4854, 0.3387], ["B", "8b", 0.2061, 0.1922, 0.3782], ["B", "8b", 0.2137, 0.4632, 0.614]], "relaxed_in": "optB86b-vdW", "starting_structure": "a measured one from the Crystallography Open Database"}, "values": {"longitudinal_sound_speed_of_a_polycrystal_in_km/s": null, "shear_sound_speed_of_a_polycrystal_in_km/s": null, "Debye_mean_of_the_sound_speeds_in_km/s": null, "highest_sound_speed_in_any_direction_in_km/s": null, "lowest_sound_speed_in_any_direction_in_km/s": null, "acoustic_impedance_of_a_polycrystal_in_MRayl": null, "Debye_temperature_from_the_elastic_constants_in_K": null, "least_lattice_thermal_conductivity_at_300_K_by_Cahill's_model_in_W/(m_K)": null, "lattice_thermal_conductivity_at_300_K_by_Slack's_formula_in_W/(m_K)": null}, "notes_on_the_results": {"notes": ["Sound, from the elastic constants by VASP's optB86b-vdW: not settled, since a strained cell's calculation failed."]}, "run_times": {"this_calculation": ["The learned potential PET-OMat, finite-difference Hessian to precondition DFT's relaxation, 6 runs (38 atoms): 25 to 27 s each on 4 vCPUs (Intel Xeon), summing to 2.6 min.", "VASP, optB86b-vdW relaxation in a fixed cell for the elastic constants, unfinished (38 atoms, 600 k-points): 5.0 h on 32 vCPUs (AMD EPYC).", "Together these used 160 vCPU-hours."]}}